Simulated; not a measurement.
{"formula": "YScPt4Al2", "space_group": "P-6m2", "property": "electric field gradients and quadrupole couplings", "method": {"name": "r²SCAN", "program": "dft", "known_error": "These runs use's own PAW data, which differ from the ground state's."}, "notes": ["The gradients are for atoms at rest. Vzz is the tensor's principal value of largest size. A coupling is the size of eQVzz/h, for the isotope's tabulated quadrupole moment Q (Stone, IAEA, INDC(NDS)-0833, 2021). A site's number counts its element's sites in the structure's order.", "Spin–orbit coupling is left out, which can move the gradients at and beside Pt. In our tests it moved some heavy elements' by next to nothing, and Bi's in Bi₂Se₃ by over half."], "caution": "Some of these results are doubtful; see the notes after them.", "structure": {"cell": {"a": 4.272, "c": 9.017}, "sites": [["Y", "1a", 0, 0, 0], ["Sc", "1d", "1/3", "2/3", 0.5], ["Pt", "2g", 0, 0, 0.3449], ["Pt", "2h", "1/3", "2/3", 0.1749], ["Al", "2i", "2/3", "1/3", 0.2583]], "relaxed_in": "r²SCAN", "starting_structure": "a calculated one from the Open Quantum Materials Database"}, "values": {"sites": {"Y": {"Vzz_1e21_V_per_m2": -5.35, "asymmetry": 0.0}, "Sc": {"Vzz_1e21_V_per_m2": -2.08, "asymmetry": 0.0, "isotope": "45Sc", "quadrupole_coupling_size_MHz": 11.1, "highest_NQR_line_MHz": 2.37}, "Pt1": {"Vzz_1e21_V_per_m2": -18.7, "asymmetry": 0.0, "Vzz_axis": "along c (towards a neighbouring Pt)"}, "Pt2": {"Vzz_1e21_V_per_m2": -6.13, "asymmetry": 0.0, "Vzz_axis": "along c"}, "Al": {"Vzz_1e21_V_per_m2": 3.12, "asymmetry": 0.0, "isotope": "27Al", "quadrupole_coupling_size_MHz": 11.1, "highest_NQR_line_MHz": 3.32}}}, "ground_state": {"method": "r²SCAN", "program": "dft", "energy_above_hull_meV_per_atom": 23, "magnetic_order": "none"}, "notes_on_the_results": {"notes": ["By Löwdin's projections in the DFT code, Pt1's d orbitals hold 9.06 electrons, and dxy + dx²−y² − (dxz + dyz)/2 − dz² is −0.06, with z along the axis of Vzz; Pt2's d orbitals hold 9.06 electrons, and dxy + dx²−y² − (dxz + dyz)/2 − dz² is −0.07, with z along the axis of Vzz. These counts move charge from anions to cations, so they compare only between sites with like neighbours, and to about 0.03 electron. A positive imbalance makes Vzz more positive, but uneven p orbitals, which aren't counted, often outweigh it.", "The gradient at Pt1 and Pt2 is what is left of large parts that cancel.", "At Y, Sc and Al, a coarser mesh of k-points may change the gradient by up to a quarter, or by 0.04 × 10²¹ V/m² where it is small.", "We haven't compared a gradient at Pt1 and Pt2 with measurement, so the known error doesn't cover it."]}, "run_times": {"this_property": ["r²SCAN single point with electric field gradients (8 atoms, 3,249 k-points): 87 s on 4 vCPUs (Intel Xeon).", "r²SCAN single point with electric field gradients on a coarser k-mesh as a check (8 atoms, 1,575 k-points): 27 s on 4 vCPUs (Intel Xeon).", "r²SCAN single point (8 atoms, 864 k-points): 21 s on 4 vCPUs (AMD EPYC).", "Together these used 9.0 vCPU-minutes."]}}